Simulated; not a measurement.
{"material": "amorphous Si₇₃Sc₂₇ oxide", "family": "silicate, aluminate and oxynitride glasses", "design": {"Al": 0, "Mg": 0, "Sr": 0, "La": 0, "Y": 0, "Sc": 27, "Ta": 0, "Ti": 0, "nitrogen": 0}, "nominal_atomic_percent": {"Si": 25.48, "Sc": 9.42, "O": 65.1}, "method": "A learned potential (a NEP fitted to r²SCAN) cooled 16 melts of about 401 atoms from 3984 K at 7 K/ps in LAMMPS. Anions were kept from pairing in the melts, and any percentage of N in the name is of the anions. The densities and neighbours are the potential's, at 300 K, over the 16 that stayed amorphous. The mean coordination counts the anions around a cation, which lie within 2.75 Å of Sc and 2.1 Å of Si. The neighbours are counted in the same way. The rest are means over small cells, which the potential quenched faster. r²SCAN in the DFT code relaxed the atoms without spin, in a cell whose volume the potential had set, and HSE06 was run on the result. A gap lies between a cell's highest filled and lowest empty levels at Γ, so tail and defect states count. The formation energy is from the elements' crystals and O₂ and N₂ molecules, with no correction. The quench is many orders of magnitude faster than any real melt's, and the glass has no hydrogen or pores, so a deposited film may be denser or lighter. This composition may crystallise or unmix when it is really melted.", "check_against_measurements": {"summary": "This method's density was compared with 56 measurements on bulk silicate, aluminate and oxynitride glasses, of which 23 were new after the potential's last refit. It was 4% low on average and 11% low at worst, in the only glass with Ta, and a change between two glasses was off by 3.7% (root mean square). Only one glass had Ti, and every one with nitrogen also had Mg, Sr, Sc, Y or La. The number density is the same quantity over the known mean mass, so it has the same errors. No deposited film was compared, and nor was any gap, formation energy or coordination number.", "properties": {"density": {"bar": "met", "least_change_taken_as_resolved": "8%"}, "number density": {"bar": "met", "least_change_taken_as_resolved": "8%"}}}, "density_g_per_cm3": {"mean": 2.531, "standard_error": 0.012}, "atoms_per_nm3": {"mean": 69.872, "standard_error": 0.332}, "mean_coordination": {"mean": 4.373, "standard_error": 0.009}, "formation_energy_ev_per_atom": {"mean": -3.088, "standard_error": 0.005}, "r2scan_gap_ev": {"mean": 4.185, "standard_error": 0.116}, "hse06_gap_ev": {"mean": 5.552, "standard_error": 0.117}, "each_glass_density_g_per_cm3": [2.573, 2.567, 2.426, 2.531, 2.545, 2.479, 2.543, 2.484, 2.474, 2.537, 2.505, 2.51, 2.584, 2.549, 2.598, 2.587], "neighbours": {"Sc": {"O": {"number": 5.368, "distance_angstrom": 2.142}}, "Si": {"O": {"number": 4.004, "distance_angstrom": 1.628}}}, "small_cells": {"asked": 6, "relaxed": 6, "with_hse06": 6, "whose_relaxation_ended_early": 0, "with_crystalline_order": 0}, "run_times": ["a learned potential's quench at 7 K/ps in LAMMPS, 4 melts to a run, 4 runs (401 atoms): 3,679 to 5,238 s each on 4 vCPUs (AMD EPYC).", "a learned potential's quench of 6 small cells in LAMMPS (80 atoms): 275 s on 4 vCPUs (AMD EPYC).", "r²SCAN relaxation, 6 runs (78 to 83 atoms): 38 to 68 s each on 16 vCPUs (AMD EPYC).", "r²SCAN single point, 6 runs (78 to 83 atoms): 6 to 8 s each on 16 vCPUs (AMD EPYC).", "HSE06 single point, 6 runs (78 to 83 atoms): 12 to 23 s each on 16 vCPUs (AMD EPYC, Intel Xeon)."]}